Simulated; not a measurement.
{"formula": "Ba2AuZn3Sn4", "space_group": "P-4m2", "property": "optical response and colour of a metal", "method": {"name": "r²SCAN", "program": "dft", "known_error": "In our tests on 21 metals, its reflectance near 633 nm missed the measured one by 4 percentage points in the median, but by 19 to 28 in copper, TiN and AuAl₂, and in an earlier test by 38 in VN."}, "notes": ["The spectrum is that of independent particles, without local fields or spin–orbit coupling. The free electrons' damping isn't calculated, but taken as 0.1 eV. The transitions between bands are smeared by 0.1 eV, and their lifetimes, which would smooth peaks and dips, are left out.", "A reflectance is a flat surface's at normal incidence, and the colour is that of its mirror reflection in daylight. They and ε are means over polarisations. The film is free-standing and has that mean ε, and the sunlight is AM1.5G. The sphere is far smaller than the wavelength, and a value for a range is a mean over photon energy.", "The lowest plasmon is taken as the first energy at which ε₁ rises through zero with an ε₂ under 2, or under 5 if that zero is sharp. The strongest peak of energy loss can lie far higher. Over 8 eV ε₁ often grazes zero, so the plasmon can be many eV wide, and another zero could have counted. Its energy hasn't been tested against measurement."], "structure": {"cell": {"a": 4.787, "c": 11.237}, "sites": [["Ba", "2g", 0, 0.5, 0.242], ["Au", "1a", 0, 0, 0], ["Zn", "1b", 0.5, 0.5, 0], ["Zn", "2g", 0, 0.5, 0.6341], ["Sn", "1c", 0.5, 0.5, 0.5], ["Sn", "1d", 0, 0, 0.5], ["Sn", "2g", 0, 0.5, 0.8729]], "relaxed_in": "r²SCAN", "starting_structure": "a calculated one from the Alexandria database"}, "values": {"unscreened_plasma_energy_of_free_electrons_eV": 4.0, "least_unscreened_plasma_energy_over_polarisations_eV": 3.14, "polarisation_of_plasmon_and_onset": "across c", "lowest_plasmon_eV": 11.18, "interband_onset_eV": null, "reflectance_percent": {"450 nm": 56, "550 nm": 55, "633 nm": 52, "650 nm": 52}, "permittivity_at_633_nm": {"ε1": 2.6, "ε2": 21}, "interband_ε2": {"0.5 eV": 88, "0.75 eV": 35, "1 eV": 20, "1.25 eV": 11, "1.5 eV": 13, "2 eV": 21, "3 eV": 15, "5 eV": 5.8}, "colour_CIELAB": {"L*": 79, "a*": -1, "b*": -1, "C*": 2}, "sunlight_absorbed_by_an_opaque_piece_percent": 40, "daylight_through_a_10_nm_film_percent": 22, "width_of_hyperbolic_range_eV": 0.05, "absorption_of_a_small_sphere_in_water_um2_per_um3": {"400 to 700 nm": 14, "700 to 1350 nm": 7.0}, "mean_interband_ε2_from_800_to_2500_nm": 27}, "ground_state": {"method": "r²SCAN", "program": "dft", "energy_above_hull_meV_per_atom": 16, "magnetic_order": "none"}, "notes_on_the_results": {"notes": ["The free electrons' plasma energy is 4.00 eV (4.4 across c and 3.1 along c). The plasmon is given for light polarised across c, where the crystal conducts best. That polarisation's ε₁ first rises through zero at 1.68 eV, but with an ε₂ of 16 that is too damped to count as a plasmon. The lowest zero that is sharp, or has little loss, is the plasmon at 11.18 eV.", "Up to 8 eV, the mean ε₂ of the transitions between bands has a local peak of 21 at 2.1 eV. For light polarised across c, the ε₂ of the transitions between bands is already over 1 at 0.3 eV, the lowest energy that is looked at, so no onset is given. A clear window, in which it stays under 1 just above the plasmon, is looked for only where the plasmon lies under 5 eV.", "The absorption of a small sphere of it in water has no strong, clear peak between 0.5 and 5 eV, but rises to 95 μm² per μm³ by 5 eV. The sphere's plasmon needs ε₁ near −3.5 and a small ε₂.", "From 1.27 eV to 1.32 eV the crystal is hyperbolic: ε₁ is negative for one polarisation and positive for another, and in both larger in size than ε₂. The loss matters least at 1.29 eV, where ε is −15 + 13i across c and 7.8 + 7.0i along c. Its lower end is set by the positive ε₁, and just beyond it ε is 6.3 + 6.7i along c. Its upper end is set by the negative ε₁, and just beyond it ε is −13 + 13i across c."]}, "run_times": {"this_property": ["r²SCAN single point with independent-particle optics (10 atoms, 256 k-points, 128-point k-mesh for the optics, 150 bands, k·p interpolation between the k-points): 2.3 min on 4 vCPUs (AMD EPYC)."]}}